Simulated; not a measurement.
{"formula": "SrLa2F8", "space_group": "Cm", "property": "relaxed structure and formation energy", "method": {"name": "r²SCAN", "program": "dft", "known_error": "On oxides and halides in our tests, it missed measured formation enthalpies by 0.07 eV per atom and volumes by 1% on average. Its competing phases and elements may have used any of our builds. Put on one zero, their energies agreed within 0.13 meV per atom in nine of ten, but about one magnetic run in fifty ended in another state."}, "notes": ["A learned potential took the relaxation's first steps, and DFT finished it. No distortion of lower symmetry was looked for, except any that an order of spins or orbitals brings, so the crystal may be unstable against one.", "The hull is built from a list of measured and predicted phases of these elements, in the same method. Most of those were relaxed by a learned potential and then loosely by DFT, which in a few left the potential's cell as it was.", "A label such as F1 counts that element's sites, in the structure's order.", "The formation energy is relative to fcc Sr (ferromagnetic in r²SCAN, unlike the real metal; the moments lower that metal by about 8 meV per Sr atom), double hcp La and F₂ molecules.", "Our list of phases has no other structure of this formula, so none was compared.", "The gap of a halide in r²SCAN is typically 25 to 35% too narrow, by our tests."], "caution": "Some of these results are doubtful; see the notes after them.", "structure": {"cell": {"a": 7.289, "b": 10.835, "c": 4.458, "beta": 105.52}, "sites": [["Sr", "2a", 0, 0, 0], ["La", "4b", 0.0111, 0.3204, 0.3853], ["F", "2a", 0.3737, 0, 0.0828], ["F", "2a", 0.6507, 0, 0.6872], ["F", "4b", -0.0016, 0.2322, 0.8763], ["F", "4b", 0.1976, 0.1337, 0.4412], ["F", "4b", 0.3141, 0.3656, 0.2851]], "relaxed_in": "r²SCAN", "before_relaxation": {"source": "a calculated one from the Alexandria database", "space_group": "Cm", "cell": {"a": 7.341, "b": 10.909, "c": 4.507, "beta": 104.71}, "sites": [["Sr", "2a", 0, 0, 0], ["La", "4b", 0.0113, 0.3205, 0.3814], ["F", "2a", 0.3781, 0, 0.0851], ["F", "2a", 0.6503, 0, 0.6781], ["F", "4b", 0.0007, 0.2346, 0.8729], ["F", "4b", 0.1976, 0.135, 0.4339], ["F", "4b", 0.3151, 0.3644, 0.283]]}}, "values": {"formation_energy_eV_per_atom": -4.363, "energy_above_hull_meV_per_atom": 72, "cohesive_energy_eV_per_atom": 5.88, "band_gap_eV": 7.37, "gap_is_direct": true, "least_direct_gap_eV": 7.37, "density_g_per_cm3": 5.06, "volume_Å3_per_atom": 15.42, "magnetic_order": "none", "dimensions_of_bonding": 3, "is_polar": true, "nearest_neighbours_Å": {"La–F": 2.41, "Sr–F": 2.55}, "neighbours": {"Sr": "8 F at 2.55 to 2.65 Å", "La": "8 F at 2.41 to 2.45 Å", "F1, F2, F4 and F5": "2 La at 2.41 to 2.45 Å and 1 Sr at 2.55 to 2.65 Å", "F3": "2 La at 2.41 and 2.44 Å and 1 Sr at 2.57 Å"}, "shortest_distances_of_other_pairs_Å": {"Sr–La": 3.86, "La–La": 3.89}, "lowest_mixture_of_other_formulas": [{"formula": "LaF3", "space_group": "P-3c1", "share_of_atoms": 0.727, "formation_energy_eV_per_atom": -4.508, "structure_is_from": "the Materials Project"}, {"formula": "SrF2", "space_group": "Fm-3m", "share_of_atoms": 0.273, "formation_energy_eV_per_atom": -4.24, "structure_is_from": "the Materials Project"}], "energy_above_that_mixture_meV_per_atom": 72}, "notes_on_the_results": {"notes": ["In a separate calculation of its elastic constants at 0 K, a strain lowered the structure's energy, so it came out mechanically unstable. These values are for it undistorted.", "Through its 8 F, Sr shares faces with 2 La, edges with 2 La, and corners with 6 La. Through its 8 F, La shares a face with 1 Sr, edges with 1 Sr and 3 La, and corners with 3 Sr and 2 La.", "No moments survive from a start with parallel spins.", "The band gap is direct, at a point near k = (0, 0.66, 0). The conduction bands are as low at the zone-boundary point k = (0, 1, 0), to within 0.01 eV. Here k is in the reciprocal axes of the conventional cell."]}, "run_times": {"relaxation_and_ground_state": ["The learned potential PET-MAD, first guess at the structure, which DFT may not use (11 atoms): 16 s on 4 vCPUs (AMD EPYC).", "r²SCAN single point, 2 runs (11 atoms): 18 s (75 k-points, spin-polarised) and 24 s (224 k-points) on 4 vCPUs (AMD EPYC).", "r²SCAN relaxation (11 atoms, 75 k-points, 5 steps): 10 s on 16 vCPUs (AMD EPYC).", "r²SCAN single point with band energies (11 atoms, 75 k-points, bands at 118 k-points): 10 s on 16 vCPUs (AMD EPYC).", "r²SCAN single point with band energies (11 atoms, 75 k-points, bands at 20 k-points): 12 s on 4 vCPUs (AMD EPYC).", "Together these used 10 vCPU-minutes."]}}